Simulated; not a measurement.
{"formula": "Ca6Au5Sn", "space_group": "Immm", "property": "Bader charges", "method": {"name": "r²SCAN, with Bader's analysis of the density", "program": "our DFT code", "known_error": "In our tests on over 100 crystals, our DFT code's and VASP's mean charges of an element differed by 0.01 e in the median, and by about 0.3 e at most, in perchlorates, where our DFT code's match a calculation with all the electrons."}, "notes": ["A Bader charge is not an oxidation state: in a salt it's usually smaller, and in an alloy it also counts how the atoms share the space.", "Our own script averages the atoms' charges, and gives any maximum of the density on a bond between two like atoms of a non-metal or metalloid to those atoms.", "Electrons between the atoms, as in an electride, count as an atom's unless the density has a maximum there.", "The values leave out spin–orbit coupling."], "structure": {"cell": {"a": 5.074, "b": 7.469, "c": 15.368}, "sites": [["Ca", "4g", 0, 0.2399, 0], ["Ca", "8l", 0, 0.2539, 0.3306], ["Au", "2b", 0, 0.5, 0.5], ["Au", "4i", 0, 0, 0.1672], ["Au", "4j", 0.5, 0, 0.337], ["Sn", "2c", 0.5, 0.5, 0]], "relaxed_in": "r²SCAN", "starting_structure": "a calculated one from the Alexandria database"}, "values": {"mean_charges_e": {"Ca": 1.38, "Au": -1.38, "Sn": -1.38}, "mean_basin_volumes_Å3": {"Ca": 14.0, "Au": 34.0, "Sn": 37.5}}, "ground_state": {"method": "r²SCAN", "program": "our DFT code", "energy_above_hull_meV_per_atom": 43, "magnetic_order": "none"}, "run_times": {"this_property": ["Our DFT code, r²SCAN single point with Bader charges (12 atoms, 320 k-points): 13 s on 16 vCPUs (AMD EPYC)."]}}